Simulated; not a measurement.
{"formula": "Ge5F12", "space_group": "P2_1/c", "property": "band gap", "method": {"name": "HSE06, without phonons or spin–orbit coupling, but for the values that name the coupling", "program": "dft", "known_error": "In our tests on ten ionic halides to which it gave 4 to 6 eV, HSE06 was 1.1 to 2.6 eV narrower than the measured band gap."}, "notes": ["HSE06's band edges were sought on its k-mesh, at points where the ground state's bands lie at or near their edges, and where its own levels pointed to a narrower gap. So a place that symmetry doesn't fix is usually taken from those bands, and is only rough.", "Coordinates of k are in the reciprocal axes of the conventional cell."], "caution": "The crystal's structure or ground state is in some doubt; see the notes after the results.", "values": {"band_gap_eV": 5.8, "gap_type": "indirect", "valence_top_at": "near k = (0.41, 0, −0.51)", "conduction_bottom_at": "near k = (0.2, 0.41, −0.51)", "least_direct_gap_eV": 5.86, "least_direct_gap_at": "near k = (0.32, 0.35, 0.47)", "band_gap_with_spin_orbit_eV": 5.79}, "structure": {"cell": {"a": 8.325, "b": 7.559, "c": 7.678, "beta": 93.79}, "sites": [["Ge", "2a", 0, 0, 0], ["Ge", "4e", 0.2014, 0.0624, 0.62], ["Ge", "4e", 0.3981, 0.6368, 0.6718], ["F", "4e", 0.0471, 0.1343, 0.1836], ["F", "4e", 0.1394, 0.6661, 0.5887], ["F", "4e", 0.1654, 0.1035, 0.8895], ["F", "4e", 0.3347, 0.5617, 0.8809], ["F", "4e", 0.3482, 0.6204, 0.2339], ["F", "4e", 0.3744, 0.2113, 0.6608]], "relaxed_in": "r²SCAN+rVV10", "starting_structure": "a measured one from the Crystallography Open Database"}, "ground_state": {"method": "r²SCAN+rVV10", "program": "dft", "energy_above_hull_meV_per_atom": 6, "band_gap_eV": 4.95, "magnetic_order": "none"}, "notes_on_the_results": {"notes": ["The gap with spin–orbit coupling is HSE06's, less the 0.01 eV that the coupling takes from the gap in r²SCAN on this structure.", "The remaining notes are on the crystal's structure and ground state.", "Its volume ends 6% smaller than in the measured structure from which it began, which is beyond the usual error."]}, "run_times": {"this_property": ["HSE06 single point with band energies (34 atoms, 12 k-points, bands at 3 k-points): 43 s on 16 vCPUs (AMD EPYC).", "r²SCAN single point (34 atoms, 3×3×3 k-mesh): 17 s on 4 vCPUs (AMD EPYC).", "r²SCAN single point (34 atoms, 90 k-points): 17 s on 16 vCPUs (AMD EPYC).", "r²SCAN single point with band energies, 4 runs (34 atoms, 3×3×3 k-mesh): from 16 s (bands at 59 k-points) to 23 s (bands at 75 k-points) on 16 vCPUs (AMD EPYC), summing to 76 s.", "r²SCAN+SOC single point with band energies (34 atoms, 3×3×3 k-mesh, with a search for the band edges over many further k-points): 31 s on 16 vCPUs (AMD EPYC).", "Together these used 46 vCPU-minutes.", "Of these, the runs added for a study of the band edges with spin–orbit coupling (methods run: r²SCAN, r²SCAN+SOC) used 34 vCPU-minutes.", "A calculation may also rest on runs that weren't added for it."]}}